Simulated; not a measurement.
{"formula": "MoNi2Ir", "space_group": "I-4m2", "property": "electric field gradients and quadrupole couplings", "method": {"name": "r²SCAN", "program": "our DFT code", "known_error": "These runs use's own PAW data, which differ from the ground state's."}, "notes": ["The gradients are for atoms at rest. Vzz is the tensor's principal value of largest size. A coupling is the size of eQVzz/h, for the isotope's tabulated quadrupole moment Q (Stone, IAEA, INDC(NDS)-0833, 2021). A site's number counts its element's sites in the structure's order.", "Spin–orbit coupling is left out, which can move the gradients at and beside Ir. In our tests it moved some heavy elements' by next to nothing, and Bi's in Bi₂Se₃ by over half."], "caution": "Some of these results are doubtful; see the notes after them.", "structure": {"cell": {"a": 3.675, "c": 7.486}, "sites": [["Mo", "2a", 0, 0, 0], ["Ni", "2b", 0, 0, 0.5], ["Ni", "2c", 0, 0.5, 0.25], ["Ir", "2d", 0, 0.5, 0.75]], "relaxed_in": "r²SCAN", "starting_structure": "a calculated one from the Alexandria database"}, "values": {"sites": {"Mo": {"Vzz_1e21_V_per_m2": -0.72, "asymmetry": 0.0, "isotope": "95Mo", "quadrupole_coupling_size_MHz": 0.381, "highest_NQR_line_MHz": 0.114}, "Ni1": {"Vzz_1e21_V_per_m2": -2.73, "asymmetry": 0.0, "isotope": "61Ni", "quadrupole_coupling_size_MHz": 10.7, "highest_NQR_line_MHz": 5.35}, "Ni2": {"Vzz_1e21_V_per_m2": -1.4, "asymmetry": 0.0, "isotope": "61Ni", "quadrupole_coupling_size_MHz": 5.49, "highest_NQR_line_MHz": 2.74}, "Ir": {"Vzz_1e21_V_per_m2": -4.63, "asymmetry": 0.0, "Vzz_axis": "along c", "isotope": "191Ir", "quadrupole_coupling_size_MHz": 91.4, "highest_NQR_line_MHz": 45.7}}}, "ground_state": {"method": "r²SCAN", "program": "our DFT code", "energy_above_hull_meV_per_atom": 15, "magnetic_order": "none"}, "notes_on_the_results": {"notes": ["By Löwdin's projections in our DFT code, Ir's d orbitals hold 7.93 electrons, and dxy + dx²−y² − (dxz + dyz)/2 − dz² is +0.06, with z along the axis of Vzz. These counts move charge from anions to cations, so they compare only between sites with like neighbours, and to about 0.03 electron. A positive imbalance makes Vzz more positive, but uneven p orbitals, which aren't counted, often outweigh it.", "The gradient at Ir is less sure than the known error says.", "The gradient at Ni1 and Ni2 is less sure than the known error says. In our repeats of gradients over 0.3 × 10²¹ V/m² that passed our other checks, our DFT code's and VASP's sizes differed by over a quarter at 17 of 48 sites of Ni, against 4% of the sites of most other elements.", "At Mo, Ni1 and Ni2, a coarser mesh of k-points may change the gradient by up to a quarter, or by 0.04 × 10²¹ V/m² where it is small.", "The remaining notes are on the crystal's structure and ground state.", "The crystal lies 15 meV per atom above another structure of this formula, one from Alexandria in space group Pnma."]}, "run_times": {"this_property": ["Our DFT code, r²SCAN single point with electric field gradients (4 atoms, 21,296 k-points): 81 s on 4 vCPUs (Intel Xeon).", "Our DFT code, r²SCAN single point with electric field gradients on a coarser k-mesh as a check (4 atoms, 8,192 k-points): 1.7 min on 4 vCPUs (Intel Xeon).", "Our DFT code, r²SCAN single point (4 atoms, 3,888 k-points): 21 s on 4 vCPUs (AMD EPYC).", "Together these used 14 vCPU-minutes."]}}